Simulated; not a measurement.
{"formula": "Ca6Au2N", "space_group": "P2_1/c", "property": "orbital make-up of the electronic states", "method": {"name": "r²SCAN, with Löwdin's projections of the states", "program": "our DFT code", "known_error": "In our tests on 61 crystals, our DFT code and VASP agreed within 0.05 eV on a centre and 1 point on a share nine times in ten, but another choice of orbitals often changes a share by 10 to 60% of itself, and typically moves a centre by 0.1 eV, or by 0.3 for an early metal's d and 0.7 for a metal's p."}, "notes": ["Our DFT code projects the states on free atoms' orbitals, made orthogonal by Löwdin's method, and our own script averages over energy, so counts and shares are approximate.", "A shell's centre is the mean energy of the middle 80% of its filled states, over all its element's atoms, and its marks are the means around their 10% and 90% points. Its count includes its share of the bonds, so a formally empty shell has one too.", "What a shell has below the lowest energy that is counted, as in the 2s bands of N, O and F, is left out, so its count can be short.", "Energies are from the Fermi level, and states are counted down to −12 eV. A shell may have gaps between its marks, so its centre is a mean and needn't be a level. Weight in a distant band can pull a mark far out, and the centre too.", "Densities of states are of both spins, and are converged to about 5%, except beside narrow peaks and in dips. Those at the Fermi level are averaged over about 0.1 eV, so beside a steep edge they take in its tail.", "The empty d shell of Ca is projected on for the shares, and not for the counts.", "The d shell of Ca is wide enough to take in part of the neighbours' states, so its weight at the Fermi level can be too high.", "These states are calculated without spin–orbit coupling, which would split Au 5d."], "caution": "Some of these results are doubtful; see the notes after them.", "values": {"filled_shells": {"Au 5d": {"electrons_per_atom": 9.9, "centre_eV": -4.82, "lower_mark_eV": -5.0, "upper_mark_eV": -4.7}, "N 2p": {"electrons_per_atom": 4.9, "centre_eV": -2.67, "lower_mark_eV": -2.9, "upper_mark_eV": -1.6}}, "states_at_the_fermi_level_per_eV_per_atom": 0.44, "mean_states_per_eV_per_atom_in_ranges_from_the_fermi_level": {"−1.5 to 0 eV": 0.43, "−0.3 to 0 eV": 0.39, "0 to 0.3 eV": 0.59, "0 to 1.5 eV": 0.65}, "shares_at_the_fermi_level_percent": {"Ca 3d": 53, "N 2p": 2, "Au 5d": 1, "the rest": 43}, "states_at_the_fermi_level_per_eV_per_atom_of_its_element": {"Ca 3d": 0.35, "Au 5d": 0.025, "N 2p": 0.099}}, "structure": {"cell": {"a": 6.834, "b": 7.475, "c": 11.664, "beta": 124.29}, "sites": [["Ca", "4e", 0.1279, 0.0295, 0.2366], ["Ca", "4e", 0.2118, 0.7134, 0.0544], ["Ca", "4e", 0.3462, 0.1647, 0.0513], ["Au", "4e", 0.2839, 0.0941, 0.7512], ["N", "2a", 0, 0, 0]], "relaxed_in": "r²SCAN", "starting_structure": "a calculated one from the Alexandria database"}, "ground_state": {"method": "r²SCAN", "program": "our DFT code", "energy_above_hull_meV_per_atom": 0, "magnetic_order": "none"}, "notes_on_the_results": {"notes": ["Within 1.5 eV of the Fermi level the density of states, per eV and atom and averaged over about 0.1 eV, is highest (0.90) at +1.45 eV. Within 1.5 eV of the Fermi level it is lowest (0.12) at +1.15 eV.", "The rest of the states lies in shells that aren't named, such as most elements' outer s, or in no orbital, as between the atoms. At the Fermi level it is so large that the named shells are a poor description. Most metals' empty p shells aren't projected on, so their neighbours' counts and shares take in part of that weight."]}, "run_times": {"this_property": ["Our DFT code, r²SCAN single point with density of states, 2 runs (18 atoms, 100 k-points, 630-point k-mesh for the density of states): 65 to 92 s each on 16 vCPUs.", "Of these, the runs added for the analysis of the shells (methods run: r²SCAN) used 17 vCPU-minutes.", "Of these, the runs added for the analysis of the Fermi level (methods run: r²SCAN) used 25 vCPU-minutes.", "A calculation may also rest on runs that weren't added for it."]}}